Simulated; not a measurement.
{"material": "ZrN on GaAs(001)", "family": "semiconductors under one contact", "design": {"semiconductor": "GaAs", "face": "(001)", "contact": "ZrN"}, "name": "ZrN on GaAs(001)", "semiconductor": "GaAs", "semiconductor_face": "(001)", "contact": "ZrN", "contact_structure": "rock salt", "contact_space_group": "Fm-3m", "spin": "none, so any magnetic order is left out", "terminating_element": null, "segregated_element": null, "method": "Periodic cells of alternating semiconductor and contact, each with two interfaces and its own orientation of the contact, which takes the strain. The learned potential PET-MAD chose each cell's endings and arrangement. Our DFT code then relaxed all but the semiconductor's middle in r²SCAN (PAW, 480 eV). A barrier joins r²SCAN's Fermi level to the bulk's HSE06 band edges through the electrostatic potential in that middle, with spin–orbit coupling in the valence edge. It and the interface energy are means of the cell's two interfaces. The interface energy is against the bulk semiconductor and the strained contact, whose strain energy is the learned potential's, at the chemical potentials given, which are in the middle of any range that is left free, and against the pure element for any added atoms. That with no reservoir has each cell at the potentials that favour it least, of those that the two crystals allow. A relaxation has settled once its forces are under 0.12 eV/Å and the next step promises under 0.03 eV, or once they are under 0.35 eV/Å and two steps have gained under 0.03 eV.", "check_against_measurements": {"summary": "The calculated electron barriers were compared with 84 published values, for cleanly laid metals and a few silicides on 16 semiconductors, and their difference between two semiconductors under one contact was 0.42 eV off (root mean square), or 0.38 eV without two partly finished cases. Diamond, SiC, GaN and ZnO were then set aside, as their barriers had been 0.6 to 1.2 eV off in separate checks of changing the contact, and on the other eleven it was 0.30 eV off, against 0.58 eV for predicting none, with barriers that were 0.16 eV too low on average, and nearly 0.4 eV on ZnS, ZnTe and CdTe. The difference between two contacts on one III–V crystal was worse than predicting none, and so was that between two nitrides or other such compounds on Si or Ge. On Ge, counting a later comparison, six of the seven contacts that were calculated under 0.35 eV measure 0.49 to 0.60. The ordered alloys, InAs, GaSb, AlSb, AlP, BP, BAs, BeTe, CdSe, the polar faces of CdS, compound contacts on any of these but Si and Ge, hole barriers, interface energies and the effect of changing the face are unchecked.", "properties": {"electron barrier": {"bar": "missed, with an error in a change of 0.42 eV, against a bar of 0.40 and 1.50 for predicting no change, once two partly finished cases are counted", "least_change_taken_as_resolved": "0.45 eV"}}, "failed": {"a barrier's change between two contacts on one III–V crystal": "an error in a change of 0.22 eV, against a bar of 0.40 and 0.17 for predicting no change", "a barrier's change between two nitrides or other such compounds on Si or Ge": "an error in a change of 0.36 eV, against a bar of 0.40 and 0.26 for predicting no change"}}, "notes": ["arsenic's chemical potential is against its layers as r²SCAN relaxed them, which lie much further apart than in grey arsenic", "every interface is clean and at 0 K; the search lets the outer 3 to 4 Å of each crystal mix, which for a reactive metal can take up most or all of the contact, as that may be only 11 Å thick", "the search is short and can miss the lowest arrangement, and the barriers have no image lowering or band bending", "the k-mesh is shifted to leave out the zone's centre, so states at a band's very edge aren't sampled; a negative barrier means that the Fermi level lies in the band, and its size is rough", "VASP supplied the band edges' small steps from the k-mesh to the true extrema, and the spin–orbit shift"], "caution": "Some of these results are doubtful; see the notes after them.", "electron_barrier_eV": 0.54, "hole_barrier_eV": 0.69, "hse06_band_gap_eV": 1.23, "interface_energy_J_per_m2": 1.37, "interface_energy_with_no_reservoir_J_per_m2": 2.48, "values_are": "means over the cells", "cells_without_a_result": 0, "barrier_standard_error_eV": 0.22, "barrier_standard_error_is": "from these cells' scatter", "chemical_potentials_against_the_elements_eV": {"Ga": -0.45, "As": -0.45, "Zr": -1.94, "N": -1.94}, "cells": [{"contact_face": "(100)", "contact_strains_percent": [-2.2, -2.2], "area_angstrom2": 80.4, "formula": "As45Ga40N48Zr48", "electron_barrier_eV": 0.97, "hole_barrier_eV": 0.25, "interface_energy_J_per_m2": 1.06, "k_mesh": [4, 4, 1], "largest_force_eV_per_angstrom": 0.066, "relaxation_settled": true, "thickest_mixed_layer_angstrom": 0.0, "contact_atoms": 96, "contact_atoms_over_3.6_angstrom_from_the_semiconductors": 67, "structure_from_the_learned_potential": {"lattice_angstrom": [[4.01, 8.019, 0.0], [-8.019, 4.01, 0.0], [-2.478, 1.583, 39.544]], "species": ["N", "N", "N", "Zr", "Zr", "Zr", "Zr", "Zr", "Zr", "Zr", "Zr", "N", "N", "N", "N", "N", "N", "Zr", "N", "N", "N", "Zr", "N", "N", "N", "N", "Zr", "Zr", "Zr", "Zr", "Zr", "Zr", "As", "As", "As", "As", "As", "Ga", "Ga", "Ga", "Ga", "Ga", "As", "As", "As", "As", "As", "Ga", "Ga", "Ga", "Ga", "Ga", "As", "As", "As", "As", "As", "Ga", "Ga", "Ga", "Ga", "Ga", "As", "As", "As", "As", "As", "Ga", "Ga", "Ga", "Ga", "Ga", "As", "As", "As", "As", "As", "Ga", "Ga", "Ga", "Ga", "Ga", "As", "As", "As", "As", "As", "Ga", "Ga", "Ga", "Ga", "Ga", "As", "As", "As", "As", "As", "Ga", "Ga", "Ga", "Ga", "Ga", "As", "As", "As", "As", "As", "Ga", "Ga", "Ga", "Ga", "Ga", "As", "As", "As", "As", "As", "Zr", "Zr", "Zr", "Zr", "N", "N", "Zr", "Zr", "N", "N", "N", "N", "Zr", "Zr", "N", "N", "Zr", "Zr", "N", "N", "Zr", "Zr", "N", "N", "N", "N", "Zr", "Zr", "Zr", "Zr", "N", "N", "N", "N", "N", "N", "N", "N", "N", "N", "Zr", "Zr", "Zr", "Zr", "Zr", "Zr", "Zr", "Zr", "N", "N", "N", "N", "N", "N", "N", "N", "Zr", "Zr", "Zr", "Zr", "Zr", "Zr", "Zr", "Zr"], "cartesian_positions_angstrom": [[-2.027, 1.937, -16.208], [-4.036, 7.947, -16.231], [-1.001, 8.95, -16.204], [-3.032, 9.92, -16.301], [-0.054, 0.934, -16.291], [-5.043, 5.975, -16.291], [-4.003, 2.937, -16.286], [1.004, 7.951, -16.287], [-2.043, 6.956, -16.276], [1.986, 4.924, -16.276], [-1.05, 3.938, -16.278], [2.998, 6.922, -16.192], [0.952, 2.936, -16.187], [-3.046, 4.961, -16.187], [-6.038, 3.939, -16.173], [-0.023, 5.946, -16.187], [-2.957, 9.925, -14.076], [-6.048, 3.94, -13.996], [-5.116, 5.965, -14.065], [-0.046, 0.888, -14.052], [1.049, 7.939, -14.035], [-0.983, 8.966, -13.959], [-1.087, 3.964, -14.006], [-2.025, 6.981, -13.998], [-4.012, 2.965, -13.985], [1.968, 4.905, -13.975], [-0.022, 5.952, -13.907], [3.021, 6.917, -13.888], [0.931, 2.924, -13.881], [-3.07, 4.962, -13.882], [-4.029, 7.947, -13.516], [-2.011, 1.916, -13.522], [-3.909, 5.999, -11.416], [-4.099, 9.934, -11.412], [-0.002, 2.686, -11.304], [0.001, 9.094, -11.267], [0.021, 6.558, -11.152], [-5.991, 5.971, -10.058], [-2.082, 9.908, -9.967], [-1.935, 1.948, -9.96], [-2.048, 6.089, -9.864], [2.058, 6.023, -9.845], [-5.991, 3.966, -8.613], [-2.045, 3.997, -8.566], [-6.018, 7.964, -8.533], [2.091, 8.027, -8.45], [-2.057, 8.029, -8.403], [-0.016, 3.981, -7.141], [-4.018, 4.01, -7.13], [-7.943, 4.007, -7.083], [0.021, 8.038, -7.081], [-4.07, 8.023, -7.044], [-4.01, 2.022, -5.672], [-4.02, 5.998, -5.669], [-4.01, 10.031, -5.653], [0.012, 2.004, -5.672], [0.001, 5.997, -5.695], [2.005, 6.015, -4.253], [-2.005, 2.005, -4.253], [-2.005, 6.015, -4.253], [-2.005, 10.024, -4.253], [-6.015, 6.015, -4.253], [2.005, 8.019, -2.835], [-2.005, 4.01, -2.835], [-2.005, 8.019, -2.835], [-6.015, 4.01, -2.835], [2.005, 4.01, -2.835], [-4.01, 8.019, -1.418], [4.01, 8.019, -1.418], [0.0, 4.01, -1.418], [0.0, 8.019, -1.418], [-4.01, 4.01, -1.418], [-4.01, 10.024, 0.0], [0.0, 2.005, 0.0], [0.0, 6.015, 0.0], [-4.01, 2.005, 0.0], [-4.01, 6.015, 0.0], [-2.005, 6.015, 1.418], [-2.005, 10.024, 1.418], [-6.015, 6.015, 1.418], [2.005, 6.015, 1.418], [-2.005, 2.005, 1.418], [-2.005, 8.019, 2.835], [-6.015, 4.01, 2.835], [2.005, 4.01, 2.835], [2.005, 8.019, 2.835], [-2.005, 4.01, 2.835], [0.0, 4.01, 4.253], [0.0, 8.019, 4.253], [-4.01, 4.01, 4.253], [-4.01, 8.019, 4.253], [0.0, 0.0, 4.253], [0.036, 6.014, 5.675], [-4.011, 2.004, 5.667], [-4.047, 6.014, 5.674], [-4.025, 10.036, 5.672], [0.013, 1.992, 5.672], [-2.007, 6.018, 7.021], [-1.995, 1.911, 7.072], [-2.019, 10.123, 7.074], [-6.038, 6.034, 7.155], [2.025, 5.999, 7.156], [-2.007, 3.952, 8.357], [-2.012, 8.08, 8.358], [-6.018, 8.02, 8.614], [2.026, 7.973, 8.617], [-6.041, 4.06, 8.62], [-0.1, 8.051, 9.855], [-3.917, 3.978, 9.858], [-0.119, 3.98, 9.891], [-3.9, 8.055, 9.894], [-8.024, 4.013, 10.16], [-0.748, 6.06, 11.187], [-3.266, 5.973, 11.186], [-4.011, 2.004, 11.287], [-0.216, 2.157, 11.526], [-3.804, 9.88, 11.522], [-2.47, 2.451, 13.525], [-1.541, 9.596, 13.523], [-4.5, 8.559, 13.919], [0.486, 3.489, 13.92], [0.507, 8.504, 14.01], [-4.521, 3.542, 14.008], [-0.501, 6.521, 13.957], [-3.512, 5.528, 13.957], [-5.49, 6.553, 14.021], [1.48, 5.494, 14.021], [-1.531, 4.473, 14.031], [-2.48, 7.571, 14.03], [2.521, 7.489, 14.027], [-6.535, 4.558, 14.03], [-0.552, 1.449, 14.181], [-3.461, 10.599, 14.178], [0.479, 8.552, 16.297], [-4.492, 3.495, 16.3], [-4.5, 8.546, 16.221], [0.49, 3.503, 16.22], [-1.524, 4.497, 16.309], [-2.489, 7.551, 16.31], [-0.507, 6.522, 16.237], [-3.502, 5.527, 16.237], [2.496, 7.516, 16.235], [-6.507, 4.532, 16.237], [1.488, 5.508, 16.334], [-5.5, 6.538, 16.335], [-0.533, 1.519, 16.367], [-3.478, 10.528, 16.364], [-1.49, 9.542, 16.277], [-2.518, 2.506, 16.276], [-5.511, 6.526, 18.654], [-4.508, 3.516, 18.626], [-1.505, 4.517, 18.644], [-0.504, 1.512, 18.678], [-3.503, 10.534, 18.671], [-2.502, 7.53, 18.647], [0.501, 8.531, 18.632], [1.503, 5.521, 18.639], [2.501, 7.522, 18.63], [-4.51, 8.526, 18.624], [-1.499, 9.53, 18.661], [-0.505, 6.523, 18.62], [0.5, 3.519, 18.626], [-6.51, 4.524, 18.633], [-3.506, 5.524, 18.62], [-2.511, 2.515, 18.66], [-6.511, 4.521, 20.938], [-1.499, 9.532, 20.948], [-2.505, 2.515, 20.945], [2.508, 7.524, 20.928], [-4.511, 8.53, 20.936], [-3.508, 5.523, 20.936], [-0.498, 6.523, 20.938], [0.502, 3.52, 20.932], [1.502, 5.521, 20.926], [-5.512, 6.527, 20.959], [-2.505, 7.525, 20.964], [-1.508, 4.523, 20.957], [-0.5, 1.512, 20.968], [-3.502, 10.533, 20.966], [-4.509, 3.52, 20.935], [0.502, 8.525, 20.955]]}, "structure_relaxed_in_r2scan": {"lattice_angstrom": [[4.01, 8.019, 0.0], [-8.019, 4.01, 0.0], [-2.478, 1.621, 39.629]], "species": ["N", "N", "N", "Zr", "Zr", "Zr", "Zr", "Zr", "Zr", "Zr", "Zr", "N", "N", "N", "N", "N", "N", "Zr", "N", "N", "N", "Zr", "N", "N", "N", "N", "Zr", "Zr", "Zr", "Zr", "Zr", "Zr", "As", "As", "As", "As", "As", "Ga", "Ga", "Ga", "Ga", "Ga", "As", "As", "As", "As", "As", "Ga", "Ga", "Ga", "Ga", "Ga", "As", "As", "As", "As", "As", "Ga", "Ga", "Ga", "Ga", "Ga", "As", "As", "As", "As", "As", "Ga", "Ga", "Ga", "Ga", "Ga", "As", "As", "As", "As", "As", "Ga", "Ga", "Ga", "Ga", "Ga", "As", "As", "As", "As", "As", "Ga", "Ga", "Ga", "Ga", "Ga", "As", "As", "As", "As", "As", "Ga", "Ga", "Ga", "Ga", "Ga", "As", "As", "As", "As", "As", "Ga", "Ga", "Ga", "Ga", "Ga", "As", "As", "As", "As", "As", "Zr", "Zr", "Zr", "Zr", "N", "N", "Zr", "Zr", "N", "N", "N", "N", "Zr", "Zr", "N", "N", "Zr", "Zr", "N", "N", "Zr", "Zr", "N", "N", "N", "N", "Zr", "Zr", "Zr", "Zr", "N", "N", "N", "N", "N", "N", "N", "N", "N", "N", "Zr", "Zr", "Zr", "Zr", "Zr", "Zr", "Zr", "Zr", "N", "N", "N", "N", "N", "N", "N", "N", "Zr", "Zr", "Zr", "Zr", "Zr", "Zr", "Zr", "Zr"], "cartesian_positions_angstrom": [[-2.035, 1.897, -16.182], [-4.042, 7.912, -16.284], [-1.012, 8.914, -16.175], [-3.027, 9.886, -16.276], [-0.033, 0.883, -16.283], [-5.057, 5.928, -16.286], [-4.03, 2.913, -16.269], [0.988, 7.885, -16.276], [-2.041, 6.912, -16.273], [1.974, 4.884, -16.265], [-1.042, 3.926, -16.261], [2.992, 6.885, -16.172], [0.951, 2.899, -16.164], [-3.048, 4.917, -16.167], [-6.044, 3.892, -16.108], [-0.029, 5.902, -16.114], [-2.979, 9.861, -14.083], [-6.06, 3.9, -13.962], [-5.102, 5.946, -14.068], [-0.051, 0.843, -14.064], [1.042, 7.899, -14.043], [-0.984, 8.923, -13.915], [-1.097, 3.931, -14.02], [-2.056, 6.951, -14.007], [-4.019, 2.931, -14.015], [1.988, 4.863, -13.983], [-0.026, 5.906, -13.865], [3.02, 6.866, -13.862], [0.927, 2.884, -13.841], [-3.085, 4.947, -13.855], [-4.036, 7.915, -13.456], [-2.017, 1.883, -13.701], [-3.914, 5.967, -11.382], [-4.076, 9.962, -11.392], [-0.027, 2.689, -11.304], [0.013, 9.15, -11.255], [0.022, 6.619, -11.143], [-6.021, 5.988, -10.064], [-2.061, 9.908, -9.957], [-1.939, 1.959, -9.929], [-2.041, 6.093, -9.854], [2.072, 6.041, -9.845], [-5.994, 3.978, -8.61], [-2.035, 4.007, -8.538], [-6.022, 7.974, -8.532], [2.088, 8.035, -8.432], [-2.064, 8.033, -8.388], [-0.011, 3.982, -7.125], [-4.024, 4.019, -7.121], [-7.935, 4.011, -7.075], [0.016, 8.043, -7.073], [-4.078, 8.025, -7.035], [-4.011, 2.028, -5.669], [-4.024, 6.001, -5.663], [-4.01, 10.036, -5.65], [0.014, 2.007, -5.667], [0.001, 6.002, -5.692], [2.005, 6.015, -4.253], [-2.005, 2.005, -4.253], [-2.005, 6.015, -4.253], [-2.005, 10.024, -4.253], [-6.015, 6.015, -4.253], [2.005, 8.019, -2.835], [-2.005, 4.01, -2.835], [-2.005, 8.019, -2.835], [-6.015, 4.01, -2.835], [2.005, 4.01, -2.835], [-4.01, 8.019, -1.418], [4.01, 8.019, -1.418], [0.0, 4.01, -1.418], [0.0, 8.019, -1.418], [-4.01, 4.01, -1.418], [-4.01, 10.024, 0.0], [0.0, 2.005, 0.0], [0.0, 6.015, 0.0], [-4.01, 2.005, 0.0], [-4.01, 6.015, 0.0], [-2.005, 6.015, 1.418], [-2.005, 10.024, 1.418], [-6.015, 6.015, 1.418], [2.005, 6.015, 1.418], [-2.005, 2.005, 1.418], [-2.005, 8.019, 2.835], [-6.015, 4.01, 2.835], [2.005, 4.01, 2.835], [2.005, 8.019, 2.835], [-2.005, 4.01, 2.835], [0.0, 4.01, 4.253], [0.0, 8.019, 4.253], [-4.01, 4.01, 4.253], [-4.01, 8.019, 4.253], [0.0, 0.0, 4.253], [0.038, 6.014, 5.672], [-4.01, 2.005, 5.669], [-4.047, 6.016, 5.673], [-4.02, 10.04, 5.666], [0.01, 1.99, 5.667], [-2.005, 6.016, 7.015], [-1.992, 1.909, 7.07], [-2.018, 10.122, 7.069], [-6.042, 6.033, 7.137], [2.033, 5.997, 7.137], [-2.006, 3.957, 8.351], [-2.004, 8.075, 8.351], [-6.015, 8.02, 8.587], [2.039, 7.967, 8.607], [-6.048, 4.064, 8.607], [-0.086, 8.051, 9.848], [-3.923, 3.981, 9.848], [-0.108, 3.98, 9.875], [-3.902, 8.052, 9.874], [-8.019, 4.011, 10.161], [-0.746, 6.056, 11.176], [-3.264, 5.977, 11.176], [-4.007, 2.007, 11.27], [-0.196, 2.166, 11.496], [-3.812, 9.865, 11.495], [-2.467, 2.438, 13.506], [-1.539, 9.591, 13.498], [-4.486, 8.558, 13.882], [0.48, 3.473, 13.883], [0.507, 8.518, 14.017], [-4.514, 3.508, 14.021], [-0.491, 6.514, 13.943], [-3.515, 5.508, 13.942], [-5.492, 6.548, 14.041], [1.485, 5.479, 14.038], [-1.539, 4.45, 14.046], [-2.468, 7.579, 14.047], [2.526, 7.475, 14.018], [-6.532, 4.549, 14.021], [-0.556, 1.451, 14.183], [-3.448, 10.573, 14.186], [0.487, 8.544, 16.305], [-4.495, 3.493, 16.323], [-4.505, 8.528, 16.223], [0.499, 3.496, 16.222], [-1.535, 4.495, 16.3], [-2.475, 7.536, 16.286], [-0.508, 6.515, 16.188], [-3.502, 5.525, 16.187], [2.502, 7.507, 16.186], [-6.514, 4.532, 16.189], [1.482, 5.512, 16.331], [-5.488, 6.517, 16.322], [-0.542, 1.5, 16.335], [-3.47, 10.536, 16.349], [-1.497, 9.524, 16.307], [-2.511, 2.502, 16.293], [-5.517, 6.524, 18.739], [-4.503, 3.495, 18.743], [-1.505, 4.503, 18.739], [-0.507, 1.517, 18.758], [-3.501, 10.514, 18.765], [-2.502, 7.53, 18.727], [0.492, 8.535, 18.739], [1.508, 5.509, 18.722], [2.504, 7.515, 18.569], [-4.512, 8.523, 18.62], [-1.505, 9.528, 18.659], [-0.499, 6.512, 18.558], [0.504, 3.51, 18.623], [-6.515, 4.517, 18.575], [-3.51, 5.519, 18.562], [-2.504, 2.508, 18.654], [-6.506, 4.515, 20.935], [-1.501, 9.54, 20.948], [-2.517, 2.519, 20.942], [2.496, 7.513, 20.927], [-4.526, 8.532, 20.934], [-3.514, 5.514, 20.934], [-0.49, 6.518, 20.932], [0.509, 3.53, 20.922], [1.498, 5.521, 21.001], [-5.516, 6.521, 21.075], [-2.505, 7.522, 21.122], [-1.513, 4.522, 21.075], [-0.502, 1.515, 21.123], [-3.502, 10.532, 21.078], [-4.508, 3.519, 21.034], [0.498, 8.524, 21.074]]}}, {"contact_face": "(111)", "contact_strains_percent": [1.0, -2.9], "area_angstrom2": 80.4, "formula": "As47Ga40N45Zr50", "electron_barrier_eV": 0.36, "hole_barrier_eV": 0.87, "interface_energy_J_per_m2": 1.48, "rough_electron_barriers_at_the_semiconductors_upper_and_lower_faces_from_the_field_in_its_middle_eV": [0.3, 0.42], "k_mesh": [6, 2, 1], "largest_force_eV_per_angstrom": 0.098, "relaxation_settled": true, "thickest_mixed_layer_angstrom": 0.0, "contact_atoms": 95, "contact_atoms_over_3.6_angstrom_from_the_semiconductors": 69, "structure_from_the_learned_potential": {"lattice_angstrom": [[4.01, 4.01, 0.0], [-12.029, 8.019, 0.0], [-2.226, 3.661, 40.233]], "species": ["Zr", "Zr", "Zr", "Zr", "Zr", "Zr", "Zr", "Zr", "Zr", "N", "N", "N", "N", "N", "N", "N", "N", "N", "Zr", "Zr", "Zr", "Zr", "Zr", "Zr", "Zr", "As", "As", "As", "As", "As", "As", "Ga", "Ga", "Ga", "Ga", "Ga", "As", "As", "As", "As", "As", "Ga", "Ga", "Ga", "Ga", "Ga", "As", "As", "As", "As", "As", "Ga", "Ga", "Ga", "Ga", "Ga", "As", "As", "As", "As", "As", "Ga", "Ga", "Ga", "Ga", "Ga", "As", "As", "As", "As", "As", "Ga", "Ga", "Ga", "Ga", "Ga", "As", "As", "As", "As", "As", "Ga", "Ga", "Ga", "Ga", "Ga", "As", "As", "As", "As", "As", "Ga", "Ga", "Ga", "Ga", "Ga", "As", "As", "As", "As", "As", "Ga", "Ga", "Ga", "Ga", "Ga", "As", "As", "As", "As", "As", "As", "Zr", "Zr", "Zr", "Zr", "Zr", "Zr", "Zr", "N", "N", "N", "N", "N", "N", "N", "N", "N", "Zr", "Zr", "Zr", "Zr", "Zr", "Zr", "Zr", "Zr", "Zr", "N", "N", "N", "N", "N", "N", "N", "N", "N", "Zr", "Zr", "Zr", "Zr", "Zr", "Zr", "Zr", "Zr", "Zr", "N", "N", "N", "N", "N", "N", "N", "N", "N", "Zr", "Zr", "Zr", "Zr", "Zr", "Zr", "Zr", "Zr", "Zr", "N", "N", "N", "N", "N", "N", "N", "N", "N"], "cartesian_positions_angstrom": [[-3.63, 5.152, -16.209], [-2.694, 8.218, -16.152], [-1.502, 2.77, -16.069], [-9.074, 6.36, -16.05], [-0.583, 5.928, -16.085], [-5.934, 7.256, -16.066], [1.623, 3.672, -15.998], [-8.161, 9.468, -15.963], [-11.284, 8.574, -15.951], [-4.049, 6.922, -15.094], [-4.91, 3.797, -15.047], [-1.949, 4.598, -14.888], [-7.257, 5.871, -14.817], [1.105, 5.579, -14.702], [0.233, 2.38, -14.668], [-9.434, 8.129, -14.594], [-8.598, 11.268, -14.592], [-6.239, 8.974, -14.599], [-4.274, 8.32, -13.552], [-3.544, 3.75, -13.512], [-0.29, 4.264, -13.43], [-1.188, 1.089, -13.387], [-7.583, 7.553, -13.406], [-6.741, 10.734, -13.376], [-9.98, 9.964, -13.346], [-5.226, 5.86, -12.236], [-2.799, 6.197, -12.198], [0.364, 6.022, -11.429], [-8.411, 5.941, -11.391], [0.106, 2.268, -11.354], [-8.108, 9.668, -11.338], [-6.221, 6.005, -10.037], [-1.776, 6.036, -10.017], [-10.035, 10.01, -9.85], [-1.836, 2.01, -9.856], [-6.196, 10.016, -9.817], [-6.007, 4.017, -8.596], [-1.958, 4.065, -8.55], [-6.056, 7.95, -8.537], [2.074, 4.009, -8.478], [-10.093, 8.012, -8.454], [-4.005, 4.046, -7.138], [-4.0, 7.98, -7.139], [0.016, 4.046, -7.098], [-8.031, 7.973, -7.086], [4.002, 4.009, -6.995], [0.001, 2.038, -5.662], [-8.027, 5.972, -5.689], [-8.021, 9.986, -5.661], [0.01, 6.047, -5.695], [-4.007, 6.012, -5.684], [-6.015, 10.024, -4.253], [-2.005, 6.015, -4.253], [-6.015, 6.015, -4.253], [2.005, 2.005, -4.253], [-2.005, 2.005, -4.253], [-10.024, 8.019, -2.835], [-6.015, 4.01, -2.835], [-6.015, 8.019, -2.835], [2.005, 4.01, -2.835], [-2.005, 4.01, -2.835], [-4.01, 8.019, -1.418], [0.0, 4.01, -1.418], [-4.01, 4.01, -1.418], [-8.019, 8.019, -1.418], [0.0, 0.0, -1.418], [-8.019, 6.015, 0.0], [0.0, 6.015, 0.0], [-4.01, 6.015, 0.0], [-8.019, 10.024, 0.0], [0.0, 2.005, 0.0], [-2.005, 6.015, 1.418], [2.005, 2.005, 1.418], [-2.005, 2.005, 1.418], [-6.015, 6.015, 1.418], [-6.015, 10.024, 1.418], [-2.005, 8.019, 2.835], [2.005, 4.01, 2.835], [-2.005, 4.01, 2.835], [-6.015, 8.019, 2.835], [-10.024, 8.019, 2.835], [0.0, 4.01, 4.253], [-8.019, 8.019, 4.253], [0.0, 0.0, 4.253], [-4.01, 4.01, 4.253], [-4.01, 8.019, 4.253], [0.02, 6.027, 5.701], [-8.058, 10.018, 5.684], [-0.028, 2.005, 5.678], [-3.97, 6.018, 5.672], [-8.019, 6.006, 5.66], [-5.991, 6.002, 7.034], [-6.03, 9.995, 7.048], [1.944, 2.017, 7.102], [-1.974, 6.042, 7.122], [-1.992, 2.026, 7.147], [-10.056, 7.967, 8.467], [-6.004, 7.971, 8.466], [-5.978, 4.075, 8.535], [-1.955, 4.069, 8.579], [1.944, 4.008, 8.57], [-8.025, 7.89, 9.811], [-8.035, 11.726, 9.843], [-4.01, 8.069, 9.874], [-3.969, 4.171, 9.952], [-0.008, 4.24, 10.078], [-8.318, 6.001, 11.344], [-8.12, 9.704, 11.376], [-3.712, 6.186, 11.411], [0.055, 6.369, 11.558], [-0.01, 0.666, 12.03], [-0.06, 3.146, 12.233], [1.73, 5.335, 13.488], [-4.148, 8.2, 13.377], [-7.326, 7.466, 13.381], [-6.446, 10.595, 13.41], [-4.939, 5.019, 13.467], [-1.768, 5.797, 13.502], [-9.796, 9.793, 13.509], [-2.34, 7.675, 14.628], [-5.486, 6.855, 14.62], [-7.801, 9.231, 14.684], [-8.606, 6.055, 14.672], [-3.265, 4.615, 14.72], [-0.152, 5.424, 14.885], [-10.824, 8.277, 14.867], [1.981, 3.367, 14.91], [-1.23, 2.258, 15.034], [-6.811, 5.542, 15.98], [-5.923, 8.701, 15.984], [-1.574, 4.121, 16.074], [-4.612, 3.298, 16.062], [-8.166, 10.951, 16.055], [-3.709, 6.462, 16.046], [0.624, 1.95, 16.119], [-9.015, 7.828, 16.058], [1.509, 5.0, 16.331], [-1.96, 5.968, 17.421], [-2.898, 2.86, 17.504], [-4.15, 8.256, 17.371], [-5.053, 5.108, 17.389], [-6.36, 10.476, 17.376], [-7.232, 7.35, 17.363], [-0.62, 0.61, 17.505], [-9.515, 9.573, 17.419], [0.173, 3.682, 17.523], [-5.478, 6.908, 18.733], [-2.383, 7.786, 18.756], [-7.698, 9.14, 18.747], [-8.583, 6.021, 18.728], [2.046, 3.29, 18.841], [-10.84, 8.223, 18.788], [-0.222, 5.527, 18.845], [-1.096, 2.407, 18.848], [-3.306, 4.655, 18.793], [-3.7, 6.451, 20.113], [-4.623, 3.319, 20.144], [-5.891, 8.712, 20.066], [-6.792, 5.579, 20.081], [-8.16, 10.92, 20.113], [-9.018, 7.822, 20.079], [1.579, 5.085, 20.18], [0.706, 1.979, 20.156], [-1.534, 4.195, 20.173], [-7.223, 7.379, 21.39], [-4.109, 8.253, 21.403], [-9.5, 9.608, 21.433], [-6.352, 10.513, 21.397], [0.267, 3.769, 21.524], [-0.614, 0.666, 21.49], [-1.933, 5.996, 21.495], [-2.845, 2.871, 21.525], [-5.03, 5.114, 21.452], [-5.448, 6.917, 22.759], [-2.358, 7.789, 22.828], [-7.671, 9.204, 22.728], [-8.527, 6.077, 22.718], [2.068, 3.342, 22.843], [-10.821, 8.277, 22.778], [-0.157, 5.549, 22.899], [-1.069, 2.441, 22.871], [-3.262, 4.647, 22.864]]}, "structure_relaxed_in_r2scan": {"lattice_angstrom": [[4.01, 4.01, 0.0], [-12.029, 8.019, 0.0], [-2.259, 3.643, 40.169]], "species": ["Zr", "Zr", "Zr", "Zr", "Zr", "Zr", "Zr", "Zr", "Zr", "N", "N", "N", "N", "N", "N", "N", "N", "N", "Zr", "Zr", "Zr", "Zr", "Zr", "Zr", "Zr", "As", "As", "As", "As", "As", "As", "Ga", "Ga", "Ga", "Ga", "Ga", "As", "As", "As", "As", "As", "Ga", "Ga", "Ga", "Ga", "Ga", "As", "As", "As", "As", "As", "Ga", "Ga", "Ga", "Ga", "Ga", "As", "As", "As", "As", "As", "Ga", "Ga", "Ga", "Ga", "Ga", "As", "As", "As", "As", "As", "Ga", "Ga", "Ga", "Ga", "Ga", "As", "As", "As", "As", "As", "Ga", "Ga", "Ga", "Ga", "Ga", "As", "As", "As", "As", "As", "Ga", "Ga", "Ga", "Ga", "Ga", "As", "As", "As", "As", "As", "Ga", "Ga", "Ga", "Ga", "Ga", "As", "As", "As", "As", "As", "As", "Zr", "Zr", "Zr", "Zr", "Zr", "Zr", "Zr", "N", "N", "N", "N", "N", "N", "N", "N", "N", "Zr", "Zr", "Zr", "Zr", "Zr", "Zr", "Zr", "Zr", "Zr", "N", "N", "N", "N", "N", "N", "N", "N", "N", "Zr", "Zr", "Zr", "Zr", "Zr", "Zr", "Zr", "Zr", "Zr", "N", "N", "N", "N", "N", "N", "N", "N", "N", "Zr", "Zr", "Zr", "Zr", "Zr", "Zr", "Zr", "Zr", "Zr", "N", "N", "N", "N", "N", "N", "N", "N", "N"], "cartesian_positions_angstrom": [[-3.637, 5.152, -16.181], [-2.698, 8.219, -16.114], [-1.489, 2.753, -16.03], [-9.079, 6.364, -16.018], [-0.582, 5.914, -16.042], [-5.933, 7.263, -16.024], [1.626, 3.682, -15.975], [-8.141, 9.457, -15.91], [-11.274, 8.576, -15.921], [-4.04, 6.897, -15.067], [-4.907, 3.787, -15.04], [-1.941, 4.588, -14.884], [-7.258, 5.875, -14.813], [1.1, 5.572, -14.668], [0.226, 2.37, -14.628], [-9.435, 8.137, -14.605], [-8.6, 11.269, -14.603], [-6.228, 8.978, -14.585], [-4.287, 8.359, -13.544], [-3.508, 3.708, -13.524], [-0.293, 4.258, -13.413], [-1.179, 1.055, -13.339], [-7.583, 7.557, -13.422], [-6.731, 10.749, -13.385], [-10.001, 9.933, -13.34], [-5.23, 5.852, -12.247], [-2.806, 6.198, -12.216], [0.368, 6.021, -11.406], [-8.404, 5.926, -11.365], [0.107, 2.335, -11.342], [-8.126, 9.685, -11.345], [-6.224, 6.003, -10.055], [-1.776, 6.035, -10.039], [-10.038, 10.013, -9.859], [-1.828, 2.01, -9.857], [-6.202, 10.018, -9.829], [-6.01, 4.016, -8.583], [-1.963, 4.068, -8.54], [-6.057, 7.955, -8.531], [2.071, 4.01, -8.462], [-10.094, 8.017, -8.446], [-4.01, 4.045, -7.14], [-4.003, 7.986, -7.143], [0.011, 4.046, -7.096], [-8.03, 7.978, -7.088], [4.003, 4.01, -6.992], [0.0, 2.04, -5.653], [-8.028, 5.975, -5.681], [-8.021, 9.989, -5.653], [0.008, 6.051, -5.685], [-4.009, 6.016, -5.679], [-6.015, 10.024, -4.253], [-2.005, 6.015, -4.253], [-6.015, 6.015, -4.253], [2.005, 2.005, -4.253], [-2.005, 2.005, -4.253], [-10.024, 8.019, -2.835], [-6.015, 4.01, -2.835], [-6.015, 8.019, -2.835], [2.005, 4.01, -2.835], [-2.005, 4.01, -2.835], [-4.01, 8.019, -1.418], [0.0, 4.01, -1.418], [-4.01, 4.01, -1.418], [-8.019, 8.019, -1.418], [0.0, 0.0, -1.418], [-8.019, 6.015, 0.0], [0.0, 6.015, 0.0], [-4.01, 6.015, 0.0], [-8.019, 10.024, 0.0], [0.0, 2.005, 0.0], [-2.005, 6.015, 1.418], [2.005, 2.005, 1.418], [-2.005, 2.005, 1.418], [-6.015, 6.015, 1.418], [-6.015, 10.024, 1.418], [-2.005, 8.019, 2.835], [2.005, 4.01, 2.835], [-2.005, 4.01, 2.835], [-6.015, 8.019, 2.835], [-10.024, 8.019, 2.835], [0.0, 4.01, 4.253], [-8.019, 8.019, 4.253], [0.0, 0.0, 4.253], [-4.01, 4.01, 4.253], [-4.01, 8.019, 4.253], [0.022, 6.027, 5.696], [-8.054, 10.019, 5.679], [-0.022, 2.006, 5.678], [-3.972, 6.018, 5.666], [-8.02, 6.007, 5.658], [-5.99, 6.0, 7.039], [-6.029, 9.997, 7.059], [1.957, 2.017, 7.113], [-1.976, 6.043, 7.127], [-1.99, 2.023, 7.154], [-10.05, 7.972, 8.476], [-6.001, 7.97, 8.467], [-5.978, 4.075, 8.536], [-1.956, 4.068, 8.573], [1.959, 4.01, 8.572], [-8.017, 7.868, 9.838], [-8.026, 11.724, 9.88], [-4.008, 8.068, 9.899], [-3.964, 4.179, 9.974], [-0.004, 4.242, 10.091], [-8.359, 5.985, 11.364], [-8.108, 9.691, 11.37], [-3.724, 6.194, 11.418], [0.069, 6.351, 11.532], [0.013, 0.678, 12.061], [-0.055, 3.147, 12.241], [1.724, 5.364, 13.5], [-4.14, 8.21, 13.411], [-7.305, 7.486, 13.374], [-6.425, 10.601, 13.408], [-4.946, 5.02, 13.473], [-1.788, 5.822, 13.527], [-9.77, 9.778, 13.52], [-2.341, 7.684, 14.633], [-5.502, 6.863, 14.636], [-7.782, 9.249, 14.674], [-8.595, 6.063, 14.665], [-3.274, 4.629, 14.739], [-0.128, 5.446, 14.881], [-10.823, 8.283, 14.863], [1.996, 3.357, 14.909], [-1.203, 2.286, 15.019], [-6.797, 5.536, 15.95], [-5.933, 8.703, 15.981], [-1.56, 4.148, 16.066], [-4.614, 3.321, 16.036], [-8.151, 10.95, 16.025], [-3.705, 6.481, 16.022], [0.641, 1.958, 16.112], [-9.007, 7.83, 16.04], [1.512, 5.028, 16.306], [-1.947, 5.984, 17.414], [-2.896, 2.863, 17.499], [-4.156, 8.254, 17.393], [-5.05, 5.119, 17.4], [-6.362, 10.479, 17.369], [-7.23, 7.34, 17.362], [-0.627, 0.611, 17.489], [-9.514, 9.579, 17.411], [0.19, 3.693, 17.509], [-5.513, 6.883, 18.753], [-2.39, 7.763, 18.772], [-7.712, 9.144, 18.742], [-8.602, 6.022, 18.716], [2.052, 3.3, 18.827], [-10.854, 8.225, 18.793], [-0.203, 5.523, 18.841], [-1.062, 2.426, 18.83], [-3.291, 4.642, 18.784], [-3.727, 6.427, 20.087], [-4.631, 3.316, 20.12], [-5.916, 8.697, 20.056], [-6.822, 5.557, 20.064], [-8.17, 10.917, 20.097], [-9.04, 7.802, 20.069], [1.598, 5.102, 20.137], [0.712, 1.989, 20.14], [-1.526, 4.204, 20.146], [-7.255, 7.34, 21.362], [-4.128, 8.247, 21.365], [-9.497, 9.594, 21.388], [-6.371, 10.478, 21.366], [0.273, 3.777, 21.474], [-0.618, 0.664, 21.444], [-1.959, 5.998, 21.454], [-2.848, 2.888, 21.479], [-5.046, 5.102, 21.414], [-5.454, 6.902, 22.721], [-2.386, 7.772, 22.785], [-7.699, 9.174, 22.686], [-8.558, 6.061, 22.694], [2.05, 3.325, 22.804], [-10.836, 8.267, 22.741], [-0.169, 5.532, 22.853], [-1.092, 2.422, 22.828], [-3.276, 4.639, 22.822]]}}, {"contact_face": "(111)", "contact_strains_percent": [4.9, 1.0], "area_angstrom2": 48.2, "formula": "As27Ga24N25Zr30", "electron_barrier_eV": 0.29, "hole_barrier_eV": 0.94, "interface_energy_J_per_m2": 1.56, "k_mesh": [6, 4, 1], "largest_force_eV_per_angstrom": 0.105, "relaxation_settled": true, "thickest_mixed_layer_angstrom": 0.0, "contact_atoms": 55, "contact_atoms_over_3.6_angstrom_from_the_semiconductors": 41, "structure_from_the_learned_potential": {"lattice_angstrom": [[4.01, 4.01, 0.0], [-8.019, 4.01, 0.0], [-3.506, 0.511, 39.725]], "species": ["Zr", "Zr", "Zr", "Zr", "Zr", "N", "N", "N", "N", "N", "Zr", "Zr", "Zr", "Zr", "Zr", "As", "As", "As", "Ga", "Ga", "Ga", "As", "As", "As", "Ga", "Ga", "Ga", "As", "As", "As", "Ga", "Ga", "Ga", "As", "As", "As", "Ga", "Ga", "Ga", "As", "As", "As", "Ga", "Ga", "Ga", "As", "As", "As", "Ga", "Ga", "Ga", "As", "As", "As", "Ga", "Ga", "Ga", "As", "As", "As", "Ga", "Ga", "Ga", "As", "As", "As", "Zr", "Zr", "Zr", "Zr", "Zr", "N", "N", "N", "N", "N", "Zr", "Zr", "Zr", "Zr", "Zr", "N", "N", "N", "N", "N", "Zr", "Zr", "Zr", "Zr", "Zr", "N", "N", "N", "N", "N", "Zr", "Zr", "Zr", "Zr", "Zr", "N", "N", "N", "N", "N"], "cartesian_positions_angstrom": [[-6.344, 3.772, -15.965], [2.461, 3.002, -15.947], [-3.107, 4.573, -15.948], [-0.709, 2.185, -15.944], [0.079, 5.402, -15.946], [-3.696, 6.402, -14.713], [1.133, 1.651, -14.667], [-4.45, 3.227, -14.637], [1.96, 4.884, -14.634], [-1.249, 4.072, -14.632], [-5.033, 5.095, -13.484], [-0.155, 0.26, -13.421], [-2.59, 2.686, -13.417], [0.547, 3.58, -13.405], [-1.84, 5.956, -13.375], [-3.948, 6.268, -11.381], [0.03, 5.651, -11.371], [-0.089, 1.959, -11.359], [1.999, 2.034, -9.956], [-1.988, 5.991, -9.921], [-2.018, 2.003, -9.862], [-5.972, 4.018, -8.561], [-2.039, 4.013, -8.497], [2.004, 3.994, -8.498], [-7.992, 4.004, -7.118], [-0.009, 4.0, -7.087], [-4.023, 4.019, -7.066], [-4.006, 6.025, -5.676], [0.002, 1.991, -5.686], [-4.013, 1.999, -5.678], [-2.005, 2.005, -4.253], [-2.005, 6.015, -4.253], [-6.015, 6.015, -4.253], [-2.005, 4.01, -2.835], [-6.015, 4.01, -2.835], [2.005, 4.01, -2.835], [0.0, 0.0, -1.418], [0.0, 4.01, -1.418], [-4.01, 4.01, -1.418], [0.0, 2.005, 0.0], [0.0, 6.015, 0.0], [-4.01, 6.015, 0.0], [-2.005, 6.015, 1.418], [2.005, 2.005, 1.418], [-2.005, 2.005, 1.418], [-6.015, 4.01, 2.835], [2.005, 4.01, 2.835], [-2.005, 4.01, 2.835], [0.0, 4.01, 4.253], [-4.01, 4.01, 4.253], [0.0, 0.0, 4.253], [0.009, 6.013, 5.686], [-4.007, 6.019, 5.678], [-0.015, 2.002, 5.676], [1.992, 2.024, 7.065], [-1.999, 6.029, 7.088], [-2.003, 1.983, 7.118], [-1.998, 4.015, 8.499], [-6.024, 4.049, 8.497], [1.986, 3.972, 8.559], [-4.016, 4.03, 9.866], [-3.997, 8.006, 9.915], [-0.038, 4.025, 9.957], [-3.962, 2.101, 11.362], [-3.633, 5.995, 11.369], [-0.255, 1.947, 11.381], [-3.954, 7.859, 13.378], [-1.571, 5.472, 13.404], [-4.692, 4.6, 13.412], [-2.263, 2.171, 13.423], [0.916, 3.041, 13.484], [-6.077, 3.266, 14.631], [-2.88, 4.067, 14.632], [-5.232, 6.468, 14.635], [0.353, 4.894, 14.664], [-0.385, 1.704, 14.709], [-4.19, 2.725, 15.944], [-3.398, 5.946, 15.945], [-6.576, 5.124, 15.948], [-0.996, 3.565, 15.949], [2.243, 4.352, 15.963], [-2.32, 2.197, 17.263], [0.89, 3.0, 17.259], [-4.723, 4.599, 17.266], [-1.525, 5.407, 17.266], [-3.92, 7.812, 17.263], [-6.072, 3.256, 18.564], [-2.867, 4.059, 18.565], [-0.454, 1.659, 18.565], [-5.269, 6.469, 18.567], [0.345, 4.862, 18.566], [-4.205, 2.715, 19.861], [-0.997, 3.517, 19.861], [-6.612, 5.122, 19.861], [-3.403, 5.923, 19.861], [2.21, 4.32, 19.861], [-3.949, 7.786, 21.158], [-4.747, 4.58, 21.16], [-2.344, 2.172, 21.159], [0.859, 2.972, 21.16], [-1.54, 5.384, 21.16], [-6.088, 3.232, 22.456], [-2.886, 4.043, 22.456], [-0.48, 1.629, 22.464], [-5.291, 6.438, 22.459], [0.323, 4.839, 22.46]]}, "structure_relaxed_in_r2scan": {"lattice_angstrom": [[4.01, 4.01, 0.0], [-8.019, 4.01, 0.0], [-3.485, 0.512, 39.649]], "species": ["Zr", "Zr", "Zr", "Zr", "Zr", "N", "N", "N", "N", "N", "Zr", "Zr", "Zr", "Zr", "Zr", "As", "As", "As", "Ga", "Ga", "Ga", "As", "As", "As", "Ga", "Ga", "Ga", "As", "As", "As", "Ga", "Ga", "Ga", "As", "As", "As", "Ga", "Ga", "Ga", "As", "As", "As", "Ga", "Ga", "Ga", "As", "As", "As", "Ga", "Ga", "Ga", "As", "As", "As", "Ga", "Ga", "Ga", "As", "As", "As", "Ga", "Ga", "Ga", "As", "As", "As", "Zr", "Zr", "Zr", "Zr", "Zr", "N", "N", "N", "N", "N", "Zr", "Zr", "Zr", "Zr", "Zr", "N", "N", "N", "N", "N", "Zr", "Zr", "Zr", "Zr", "Zr", "N", "N", "N", "N", "N", "Zr", "Zr", "Zr", "Zr", "Zr", "N", "N", "N", "N", "N"], "cartesian_positions_angstrom": [[-6.351, 3.778, -15.912], [2.457, 2.997, -15.894], [-3.108, 4.575, -15.903], [-0.711, 2.186, -15.895], [0.061, 5.411, -15.882], [-3.71, 6.408, -14.681], [1.12, 1.64, -14.635], [-4.471, 3.232, -14.639], [1.951, 4.888, -14.632], [-1.256, 4.078, -14.62], [-5.036, 5.071, -13.43], [-0.192, 0.269, -13.406], [-2.598, 2.704, -13.423], [0.545, 3.581, -13.409], [-1.87, 5.937, -13.352], [-3.947, 6.342, -11.365], [0.036, 5.647, -11.38], [-0.07, 1.978, -11.344], [2.005, 2.028, -9.975], [-1.974, 5.995, -9.949], [-2.021, 2.006, -9.888], [-5.963, 4.013, -8.551], [-2.035, 4.02, -8.498], [2.006, 4.001, -8.5], [-7.989, 4.004, -7.123], [-0.007, 4.005, -7.093], [-4.017, 4.019, -7.067], [-4.007, 6.028, -5.668], [0.002, 1.996, -5.681], [-4.01, 2.001, -5.67], [-2.005, 2.005, -4.253], [-2.005, 6.015, -4.253], [-6.015, 6.015, -4.253], [-2.005, 4.01, -2.835], [-6.015, 4.01, -2.835], [2.005, 4.01, -2.835], [0.0, 0.0, -1.418], [0.0, 4.01, -1.418], [-4.01, 4.01, -1.418], [0.0, 2.005, 0.0], [0.0, 6.015, 0.0], [-4.01, 6.015, 0.0], [-2.005, 6.015, 1.418], [2.005, 2.005, 1.418], [-2.005, 2.005, 1.418], [-6.015, 4.01, 2.835], [2.005, 4.01, 2.835], [-2.005, 4.01, 2.835], [0.0, 4.01, 4.253], [-4.01, 4.01, 4.253], [0.0, 0.0, 4.253], [0.008, 6.013, 5.684], [-4.006, 6.016, 5.672], [-0.013, 2.003, 5.671], [1.996, 2.014, 7.074], [-2.002, 6.024, 7.099], [-1.999, 1.977, 7.127], [-1.998, 4.011, 8.509], [-6.023, 4.042, 8.509], [2.003, 3.962, 8.56], [-4.009, 4.029, 9.906], [-3.988, 7.994, 9.962], [-0.024, 4.01, 9.984], [-3.979, 2.072, 11.362], [-3.643, 5.982, 11.394], [-0.32, 1.949, 11.38], [-3.938, 7.891, 13.372], [-1.574, 5.47, 13.431], [-4.714, 4.616, 13.444], [-2.276, 2.206, 13.426], [0.935, 3.042, 13.451], [-6.086, 3.266, 14.639], [-2.884, 4.072, 14.654], [-5.237, 6.481, 14.661], [0.367, 4.9, 14.664], [-0.394, 1.706, 14.702], [-4.192, 2.721, 15.92], [-3.41, 5.958, 15.904], [-6.581, 5.12, 15.929], [-0.994, 3.564, 15.921], [2.241, 4.344, 15.936], [-2.327, 2.195, 17.238], [0.89, 3.006, 17.232], [-4.724, 4.611, 17.254], [-1.523, 5.411, 17.248], [-3.928, 7.808, 17.255], [-6.065, 3.249, 18.576], [-2.862, 4.057, 18.571], [-0.453, 1.667, 18.565], [-5.272, 6.477, 18.588], [0.36, 4.866, 18.592], [-4.207, 2.728, 19.843], [-1.003, 3.532, 19.841], [-6.603, 5.11, 19.84], [-3.399, 5.92, 19.837], [2.215, 4.318, 19.842], [-3.954, 7.798, 21.096], [-4.741, 4.588, 21.104], [-2.34, 2.172, 21.087], [0.861, 2.977, 21.114], [-1.536, 5.395, 21.104], [-6.089, 3.234, 22.422], [-2.876, 4.043, 22.424], [-0.477, 1.634, 22.443], [-5.278, 6.45, 22.427], [0.33, 4.849, 22.434]]}}], "notes_on_the_results": {"notes": ["in cells 1, 2 and 3 the two interfaces together are rich in the semiconductor's anions, as the search could choose among a face's endings and add atoms; a real contact with fewer to draw on could have another barrier", "the search could add or remove atoms at the chemical potentials given, as if from a reservoir, and the interface energy includes what that gained; had the two crystals been their only source, with pure elements left over, the same cells would give 2.48 J/m², or less if those elements reacted in turn", "the calculated gap is 0.2 to 0.4 eV narrower than the measured one"]}, "run_times": ["structure search with the learned potential PET-MAD, 3 runs (106 to 182 atoms): 479 to 983 s each on 16 vCPUs (AMD EPYC).", "r²SCAN relaxation in our DFT code, 3 runs (106 to 182 atoms): 120 to 592 s each on 16 vCPUs (AMD EPYC, Intel Xeon).", "r²SCAN single point in our DFT code (181 atoms): 600 s on 60 vCPUs (AMD EPYC).", "r²SCAN single point in our DFT code (182 atoms): 190 s on 60 vCPUs (AMD EPYC).", "r²SCAN single point in our DFT code (106 atoms): 168 s on 16 vCPUs (AMD EPYC)."]}